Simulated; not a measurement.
{"formula": "LaCuO3", "space_group": "Pm-3m", "property": "pair of antisites", "of": {"defect": "Cu and La on each other's sites", "charge": 0}, "method": {"name": "r²SCAN supercell, relaxed in a fixed cell", "program": "dft", "known_error": "It wasn't checked against measurement; in our tests larger cells changed it by up to 0.52 eV, and may change it by more where the two atoms aren't neighbours or leave their sites."}, "notes": ["Only the neutral defect was calculated, though in a crystal with a gap a charged one may cost less.", "The remaining notes are on the crystal's structure and ground state.", "A real form can lie above another if it is made at high pressure or temperature. DFT can also misrank two forms, as r²SCAN puts rutile above anatase, and hcp Co above bcc.", "r²SCAN can choose the wrong magnetic order, or give one to a crystal that really has none."], "caution": "The crystal's structure or ground state is in some doubt; see the notes after the results.", "structure": {"cell": {"a": 3.841}, "sites": [["La", "1a", 0, 0, 0], ["Cu", "1b", 0.5, 0.5, 0.5], ["O", "3c", 0, 0.5, 0.5]], "relaxed_in": "r²SCAN", "starting_structure": "a measured one from the Crystallography Open Database"}, "values": {"energy_to_exchange_two_nearby_atoms_eV": null}, "ground_state": {"method": "r²SCAN", "program": "dft", "energy_above_hull_meV_per_atom": 18, "magnetic_order": "antiferromagnetic"}, "notes_on_the_results": {"notes": ["Its energy isn't settled. The crystal itself has a lower form, into which the defect lets it relax. With both atoms back on their own sites, the supercell of 80 atoms relaxes to 16 meV per atom under the crystal, or 1.31 eV in all. There O has moved furthest, by 0.32 Å, and to within 0.1 Å the space group is Imma. In a supercell of 80 atoms that repeats every 10.9 Å, the calculation gave 7.08 eV for the exchange of Cu–La (3.33 Å). The swap is set against the supercell relaxed without it, which lies 1.31 eV under the undistorted crystal. A lone swap's energy in this crystal may be very different, so nothing here counts as a value. A learned potential (PET-OMat) finds the crystal itself ready to distort, as DFT does, so DFT started from the undistorted crystal. Other minima weren't looked for, and one may be lower.", "The remaining notes are on the crystal's structure and ground state.", "The crystal's relaxation began in space group P4/mmm with 5 atoms in the primitive cell, and ended within 0.03 Å of the higher symmetry of space group Pm-3m.", "The crystal lies 18 meV per atom above another structure of this formula, a measured one (COD 1551940) in space group R-3c.", "Without a U, the gap in r²SCAN of a compound with moments on an open d shell can be several times too narrow."]}, "run_times": {"this_property": ["The learned potential PET-OMat, relaxations of a supercell with an antisite pair (80 atoms, 1 defect position): 38 s on 16 vCPUs (Intel Xeon).", "r²SCAN relaxation in a fixed cell, 2 runs (80 atoms, 16 k-points, spin-polarised): 1.8 min (5 steps) and 3.7 min (13 steps) on 16 vCPUs (AMD EPYC).", "r²SCAN single point, 4 runs (80 atoms, spin-polarised): from 58 s (16 k-points) to 4.8 min (75 k-points) on 16 vCPUs, summing to 11 min.", "r²SCAN single point, 2 runs (10 atoms, spin-polarised): 8 s (128 k-points) and 12 s (600 k-points) on 4 vCPUs (AMD EPYC).", "Together these used 4.7 vCPU-hours.", "Its runs, timed or not, include those on the perfect crystal."]}}